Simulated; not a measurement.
{"formula": "BaZn3ScGaO7", "space_group": "P6_3mc", "property": "Seebeck coefficient against doping and temperature", "of": {"carriers": "electrons"}, "method": {"name": "Boltzmann equation at a constant relaxation time, on r²SCAN's bands with spin–orbit coupling", "program": "The DFT code and BoltzTraP2 26.3.1", "known_error": "In our only tests with gaps over 1 eV in r²SCAN, on three oxides and TiCoSb, whose gaps reach 2.2 eV, it fell short of all 14 measured coefficients, typically by a third. Our checks add no k-points between the lines that a note describes, so a value can occasionally be off by several times what they show, above all where many bands cross near an edge, as in a supercell."}, "notes": ["Each mass is that of one parabolic band with as many electrons and the same conductivity or Seebeck coefficient.", "The values without an axis are for grains of all orientations side by side.", "While one sign of carrier conducts, the coefficient depends on how the relaxation time changes with energy, and not on its length. The second set of values has scattering in proportion to the density of states, which in doped crystals missed measurements by more, nearly always falling short, and sometimes had the wrong sign.", "The highest power factor is sought among the dopings of 10¹⁷ to 10²¹ per cm³ that give the coefficient the carriers' own sign, and leave the Fermi level within 0.5 eV of the gap.", "Doping only moves the Fermi level in the static crystal's bands, which is crude at 10²¹ per cm³. Phonon drag and polarons are left out, and whether the crystal can be so doped or so heated isn't calculated.", "The remaining notes are on the crystal's structure and ground state.", "The gap in r²SCAN is typically 20 to 30% too narrow, by our tests."], "caution": "Some of these results are doubtful; see the notes after them.", "structure": {"cell": {"a": 6.202, "c": 10.073}, "sites": [["Ba", "2b", "1/3", "2/3", 0], ["Zn", "6c", 0.1728, 0.8272, 0.3207], ["Sc", "2b", "1/3", "2/3", 0.6404], ["Ga", "2a", 0, 0, 0.0717], ["O", "2a", 0, 0, 0.2556], ["O", "6c", 0.1643, 0.8357, 0.5156], ["O", "6c", 0.4916, 0.5084, 0.757]], "relaxed_in": "r²SCAN", "starting_structure": "a calculated one from the Materials Project"}, "values": {"net_doping_per_cm3": [1e+18, 1e+19, 1e+20, 1e+21], "seebeck_coefficient_microvolt_per_K": {"300 K": [-358, -172, -49, null], "600 K": [-448, -255, -95, null], "900 K": [-503, -307, -132, null]}, "seebeck_coefficient_with_scattering_by_density_of_states_microvolt_per_K": {"300 K": [-312, -133, -27, null], "600 K": [-399, -208, -58, null], "900 K": [-450, -255, -87, null]}, "seebeck_coefficient_by_axis_microvolt_per_K": {"a": {"300 K": [-358, -173, -49, null], "600 K": [-449, -255, -94, null], "900 K": [-503, -307, -132, null]}, "c": {"300 K": [-357, -172, -49, null], "600 K": [-448, -255, -95, null], "900 K": [-503, -307, -133, null]}}, "conductivity_over_relaxation_time_1e18_per_ohm_m_s": {"300 K": [0.079, 0.78, 7.1, null], "600 K": [0.076, 0.75, 6.9, null], "900 K": [0.072, 0.72, 6.7, null]}, "conductivity_over_relaxation_time_by_axis_1e18_per_ohm_m_s": {"a": {"300 K": [0.079, 0.78, 7.2, null], "600 K": [0.076, 0.76, 7.0, null], "900 K": [0.073, 0.72, 6.8, null]}, "c": {"300 K": [0.078, 0.77, 7.0, null], "600 K": [0.074, 0.74, 6.8, null], "900 K": [0.071, 0.71, 6.6, null]}}, "fermi_level_above_the_conduction_band_bottom_eV": {"300 K": [-0.04, 0.03, 0.21, null], "600 K": [-0.14, -0.01, 0.2, null], "900 K": [-0.26, -0.07, 0.18, null]}, "conductivity_mass_in_electron_masses": {"300 K": [0.36, 0.36, 0.4, null], "600 K": [0.37, 0.38, 0.41, null], "900 K": [0.39, 0.39, 0.42, null]}, "seebeck_mass_in_electron_masses": {"300 K": [0.35, 0.35, 0.36, null], "600 K": [0.35, 0.35, 0.36, null], "900 K": [0.36, 0.36, 0.37, null]}, "highest_power_factor_over_relaxation_time_1e10_W_per_m_K2_s": {"300 K": 2.4, "600 K": 6.6, "900 K": 12}, "doping_at_that_power_factor_per_cm3": {"300 K": 2e+19, "600 K": 5e+19, "900 K": 9e+19}, "seebeck_coefficient_at_that_power_factor_microvolt_per_K": {"300 K": -133, "600 K": -138, "900 K": -137}, "gap_of_these_bands_eV": 2.98}, "ground_state": {"method": "r²SCAN", "program": "dft", "energy_above_hull_meV_per_atom": 0, "magnetic_order": "none"}, "notes_on_the_results": {"notes": ["The bands have a gap of 2.98 eV, against a gap of 2.99 eV without spin–orbit coupling.", "Within 0.3 eV of their bottom, the conduction bands have minima at Γ (one valley).", "The sums count the calculated bands' states within 1.2 eV of the band edges, with BoltzTraP2's limit on the Fermi function's argument (fd._FD_XMAX) set to 60. For the second set, our script finds the mean squared velocity at each energy in bins of 0.005 meV, on up to eight randomly shifted k-meshes.", "BoltzTraP2 interpolated the bands from 81 k-points that symmetry leaves distinct, and misses further points near the edges by about 1 meV. The crystal's lattice planes lie up to 10.1 Å apart, so each k-point near a band edge was put on a line of 16 across the zone, at right angles to those planes. As a check, the sums were repeated with lines of half as many, and with a Fourier series that is smoother from one line to the next, each time with other random shifts. That changes the given tables of Seebeck coefficients and conductivities by 2% or less, with a coefficient's size taken as at least 86 μV/K and at most 500.", "A null Seebeck coefficient at one doping is where the Fermi level would lie over 0.5 eV beyond the gap, which wasn't calculated."]}, "run_times": {"this_property": ["r²SCAN+SOC single point with band energies, 3 runs (26 atoms, 48 k-points): from 21 s (bands at 6 k-points) to 34 s (bands at 27 k-points) on 16 vCPUs (AMD EPYC), summing to 85 s.", "r²SCAN+SOC single point with band energies (26 atoms, 48 k-points, bands at 53 k-points): 2.7 min on 16 vCPUs (Intel Xeon).", "BoltzTraP2, band interpolation and Boltzmann transport, 3 runs (26 atoms, 28 bands): from 38 s (53 irreducible k-points) to 47 s (81 irreducible k-points) on 4 vCPUs (AMD EPYC), summing to 2.1 min.", "BoltzTraP2, band interpolation and search for valleys (26 atoms, 28 bands, 34 irreducible k-points): 3 s on 4 vCPUs (Intel Xeon).", "Together these used 74 vCPU-minutes."]}}